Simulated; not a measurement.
{"material": "amorphous Al₆₄Na₂₆Si₁₀ oxide", "family": "silicate glasses and oxynitrides", "design": {"base": "Al", "second": "Na", "second_percent": 26, "third": "Si", "third_percent": 10, "fourth": null, "fourth_percent": 0, "nitrogen": 0}, "nominal_atomic_percent": {"Al": 27.95, "Na": 11.35, "O": 56.33, "Si": 4.37}, "method": "One cell of this glass, which learned potentials quenched from the melt and DFT then relaxed. One cell's values scatter about the glass's. Springs kept the hot anions from pairing. So fast a quench leaves more disorder than a real glass has, and the composition may really crystallise or unmix. VASP then calculated the cells in r²SCAN+rVV10 at one k-point, without spin. A cell counts as relaxed if no force is over 0.15 eV/Å. A learned potential proposes how the ions follow a strain or a field, and directions in which it slides are pinned. That can leave one cell's modulus a fifth too high. The moduli are Voigt's averages, an upper bound. Neighbours are counted within 1.32 times the cation's usual distance to its three nearest anions, and their means are over the cations. The mean bond length averages each kind of bond's median. The formation energy is from the elements' crystals and molecules, whose runs had their own cutoff and k-meshes, with no correction. The electrons' responses are plain r²SCAN's. The spectrum is of independent electrons on a finer mesh, with the empty bands raised by HSE06's shift. Tauc's line is fitted where α is 30,000 to 200,000 per cm, and no gap is given where it ends well below the cells' lowest transitions. The index is at 633 nm, from ε∞ in a finite field, with that spectrum's dispersion.", "check_against_measurements": {"summary": "Against measurements on dense films and bulk glasses of oxides and oxynitrides, this method's mean error, and its root-mean-square error in a change, were: density 1% low and 5% (45 cases); Young's modulus 18% low and 21% (29 cases); index 1% high and 3% (34 cases); dielectric constant κ 3% low and 37% (76 cases); Tauc gap 13% low and 23% (31 cases, and 1 with no value). Over amorphous materials of all sorts, they were 1% high and 2% for 50 bond lengths, and 1% high and 13% for 53 coordination numbers. No formation energy or thermal conductivity was compared.", "properties": {"density": {"bar": "met", "least_change_taken_as_resolved": "12%"}, "Young's modulus": {"bar": "missed, with an error in a change of 21% (23% among films), against a bar of 11% and 64% for predicting no change", "least_change_taken_as_resolved": "26%"}, "refractive index": {"bar": "missed, with an error in a change of 4.1% among films, against a bar of 3.5% and 19% for predicting no change", "least_change_taken_as_resolved": "7%"}, "dielectric constant κ": {"bar": "missed, with an error in a change of 37% (45% among films), against a bar of 15% and 90% for predicting no change", "least_change_taken_as_resolved": "45%"}, "Tauc gap": {"bar": "missed, with an error in a change of 23%, against a bar of 9% and 39% for predicting no change", "least_change_taken_as_resolved": "26%"}, "mean bond length": {"bar": "missed, with an error in a change of 2.7% among films, against a bar of 2% and 22% for predicting no change", "least_change_taken_as_resolved": "4%"}, "mean coordination number": {"bar": "missed, with an error in a change of 13% (15% among films), against a bar of 10% and 69% for predicting no change", "least_change_taken_as_resolved": "17%"}}}, "atoms_in_the_cell": {"Al": 28, "Na": 12, "O": 56, "Si": 4}, "density_g_per_cm3": 2.758, "youngs_modulus_gpa": 102.767, "mean_coordination": 4.682, "mean_bond_length_angstrom": 1.997, "formation_energy_ev_per_atom": -2.983, "bulk_modulus_gpa": 68.41, "shear_modulus_gpa": 41.119, "failures": [], "structure_from_the_learned_potential": {"cubic_cell_side_angstrom": 10.732, "positions_angstrom": {"Al": [[7.045, 0.934, 10.257], [10.356, 6.84, 5.612], [10.238, 4.393, 7.021], [7.105, 3.014, 3.271], [3.491, 7.826, 9.142], [9.533, 3.123, 9.681], [0.68, 7.559, 8.017], [5.226, 5.656, 4.449], [0.891, 2.202, 7.542], [5.726, 0.994, 7.731], [8.789, 4.841, 1.312], [2.254, 0.128, 8.7], [3.755, 4.402, 2.375], [1.671, 2.366, 10.154], [5.572, 10.023, 5.816], [0.938, 10.691, 1.127], [1.069, 4.805, 0.61], [10.613, 10.044, 6.559], [10.697, 8.104, 0.223], [6.689, 10.612, 2.892], [7.199, 3.6, 8.572], [8.675, 9.403, 4.495], [1.725, 2.422, 2.63], [8.595, 9.905, 0.92], [1.838, 5.264, 3.806], [9.907, 4.12, 4.018], [2.394, 4.948, 8.36], [2.342, 7.48, 1.355]], "Na": [[9.771, 0.996, 3.078], [8.863, 6.292, 9.198], [1.357, 9.371, 3.806], [6.544, 7.659, 10.176], [4.313, 3.0, 9.386], [2.927, 7.565, 5.951], [8.043, 7.257, 2.691], [8.51, 1.317, 6.025], [7.412, 7.011, 6.363], [4.225, 10.238, 0.484], [4.513, 2.213, 4.642], [7.564, 3.942, 5.901]], "O": [[9.61, 5.072, 5.466], [7.835, 7.942, 8.289], [3.422, 2.746, 2.64], [7.49, 5.841, 0.577], [6.769, 2.361, 7.397], [5.643, 7.075, 3.494], [1.339, 0.735, 2.667], [9.059, 10.17, 7.325], [7.865, 10.173, 9.709], [9.024, 8.199, 0.663], [2.243, 5.354, 2.003], [3.153, 7.942, 2.908], [1.147, 8.926, 1.339], [2.545, 1.923, 8.557], [3.202, 9.44, 8.568], [6.465, 10.056, 7.461], [4.45, 8.953, 4.973], [5.029, 4.941, 1.405], [8.009, 2.346, 9.867], [7.395, 3.656, 1.6], [4.963, 7.028, 8.582], [1.093, 6.508, 4.678], [10.397, 6.258, 7.404], [8.727, 2.842, 3.922], [0.241, 8.557, 9.316], [9.992, 0.197, 0.853], [7.097, 0.269, 1.132], [8.958, 4.136, 8.337], [6.313, 1.508, 3.416], [6.677, 5.109, 7.667], [1.987, 0.548, 10.531], [6.224, 4.262, 4.158], [1.256, 4.074, 7.392], [4.03, 4.651, 7.855], [10.082, 10.376, 4.907], [8.328, 9.707, 2.774], [4.734, 0.736, 6.321], [7.021, 10.027, 4.81], [3.599, 5.055, 4.063], [1.161, 2.976, 1.057], [0.931, 3.677, 3.755], [8.997, 7.744, 4.913], [0.871, 6.593, 0.484], [10.247, 2.631, 6.519], [0.597, 8.418, 6.462], [1.058, 0.359, 7.349], [5.475, 1.029, 9.48], [0.173, 2.242, 9.236], [3.532, 7.789, 0.134], [9.57, 5.278, 2.736], [2.254, 6.749, 8.305], [2.146, 4.245, 9.977], [9.978, 4.411, 0.112], [5.11, 6.298, 6.063], [6.11, 4.037, 9.943], [5.3, 9.543, 2.523]], "Si": [[4.642, 8.375, 3.438], [7.89, 9.507, 8.205], [6.381, 4.623, 0.655], [5.191, 5.752, 7.6]]}}, "structure_relaxed_by_dft": {"cubic_cell_side_angstrom": 10.709, "positions_angstrom": {"Al": [[7.01, 0.939, 10.239], [10.33, 6.828, 5.602], [10.22, 4.383, 7.007], [7.083, 3.001, 3.261], [3.495, 7.808, 9.127], [9.512, 3.103, 9.664], [0.685, 7.549, 7.999], [5.216, 5.644, 4.448], [0.9, 2.201, 7.516], [5.68, 1.004, 7.714], [8.778, 4.836, 1.315], [2.266, 0.131, 8.676], [3.749, 4.396, 2.367], [1.67, 2.356, 10.131], [5.544, 9.998, 5.805], [0.942, 10.662, 1.128], [1.062, 4.788, 0.61], [10.591, 10.034, 6.541], [10.668, 8.085, 0.223], [6.661, 10.585, 2.887], [7.189, 3.593, 8.543], [8.644, 9.38, 4.477], [1.726, 2.405, 2.632], [8.567, 9.894, 0.911], [1.834, 5.257, 3.799], [9.892, 4.102, 4.022], [2.4, 4.934, 8.342], [2.331, 7.454, 1.354]], "Na": [[9.76, 0.986, 3.073], [8.84, 6.278, 9.173], [1.355, 9.338, 3.807], [6.555, 7.677, 10.162], [4.302, 3.012, 9.417], [2.908, 7.538, 5.926], [8.02, 7.241, 2.679], [8.48, 1.311, 5.998], [7.402, 6.972, 6.334], [4.231, 10.185, 0.448], [4.497, 2.205, 4.635], [7.565, 3.919, 5.886]], "O": [[9.584, 5.065, 5.459], [7.816, 7.926, 8.249], [3.424, 2.738, 2.627], [7.483, 5.844, 0.579], [6.741, 2.354, 7.375], [5.636, 7.057, 3.486], [1.339, 0.72, 2.673], [9.045, 10.169, 7.32], [7.827, 10.148, 9.694], [8.992, 8.187, 0.649], [2.229, 5.338, 1.998], [3.134, 7.903, 2.908], [1.138, 8.899, 1.346], [2.554, 1.923, 8.539], [3.221, 9.422, 8.549], [6.447, 10.052, 7.441], [4.424, 8.932, 4.962], [5.006, 4.941, 1.381], [7.983, 2.335, 9.838], [7.375, 3.657, 1.599], [4.97, 7.005, 8.59], [1.091, 6.497, 4.677], [10.38, 6.246, 7.393], [8.707, 2.83, 3.91], [0.249, 8.548, 9.297], [9.972, 0.203, 0.855], [7.069, 0.281, 1.135], [8.947, 4.12, 8.319], [6.29, 1.499, 3.419], [6.684, 5.103, 7.638], [1.985, 0.541, 10.505], [6.213, 4.253, 4.15], [1.261, 4.067, 7.37], [4.038, 4.629, 7.853], [10.047, 10.355, 4.892], [8.299, 9.686, 2.759], [4.688, 0.727, 6.308], [6.989, 9.995, 4.794], [3.593, 5.048, 4.052], [1.16, 2.96, 1.058], [0.938, 3.664, 3.756], [8.972, 7.725, 4.897], [0.861, 6.573, 0.477], [10.229, 2.624, 6.49], [0.596, 8.405, 6.444], [1.072, 0.362, 7.326], [5.44, 1.037, 9.466], [0.179, 2.236, 9.205], [3.525, 7.782, 0.142], [9.57, 5.265, 2.737], [2.258, 6.735, 8.286], [2.142, 4.233, 9.958], [9.959, 4.395, 0.112], [5.089, 6.295, 6.057], [6.111, 4.045, 9.908], [5.274, 9.521, 2.506]], "Si": [[4.623, 8.351, 3.425], [7.868, 9.495, 8.181], [6.37, 4.628, 0.647], [5.194, 5.739, 7.593]]}}, "run_times": ["melt and quench on the learned potential PET-MAD-S 1.6 (with VASP's single points, to correct its pressure), 6 runs (96 to 101 atoms): 6,817 to 8,461 s each on 4 vCPUs (AMD EPYC).", "r²SCAN+rVV10 relaxation in VASP, 6 runs (96 to 101 atoms): 495 to 886 s each on 16 vCPUs (AMD EPYC).", "r²SCAN response to a field in VASP, 4 runs (96 to 101 atoms): 461 to 948 s each on 16 vCPUs (AMD EPYC, Intel Xeon).", "r²SCAN+rVV10 force constants in VASP, 4 runs (96 to 101 atoms): 785 to 1,379 s each on 16 vCPUs (AMD EPYC, Intel Xeon).", "r²SCAN+rVV10 elastic constants in VASP, 6 runs (96 to 101 atoms): 1,448 to 2,076 s each on 16 vCPUs (AMD EPYC, Intel Xeon).", "HSE06 levels in VASP, 4 runs (96 to 101 atoms): 94 to 153 s each on 16 vCPUs (AMD EPYC, Intel Xeon).", "r²SCAN optical spectrum in VASP, 4 runs (96 to 101 atoms): 319 to 646 s each on 16 vCPUs (AMD EPYC, Intel Xeon)."]}